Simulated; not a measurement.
{"material": "amorphous Si₀.₉Mg₀.₁O₁.₉ on monolayer MoS₂", "family": "amorphous insulators on monolayer channels", "design": {"channel": "MoS2", "host": "Si", "guest": "Mg", "share": 0.1, "nitrogen": 0}, "what": "one periodic stack of amorphous Si₀.₉Mg₀.₁O₁.₉ and monolayer MoS₂, with two interfaces", "formula": "Mg4Mo12H8O88S24Si40", "method": "A stack is periodic, with one perfect trigonal prismatic sheet of 12 formula units between the two faces of a film of the insulator. The film was melted and quenched alone by the learned potential PET-MAD, with every mass set to 25 u, and four hydrogens on each face, which extra anions balance (two H₂O in an oxide). Restraints kept it within 21 Å, the anions apart, and each hydrogen on an anion near its face. That potential, with D3's dispersion, laid the sheet on the film and set the stack's height. Then r²SCAN+rVV10 relaxed its atoms for up to about eight steps at Γ, and r²SCAN at one other k-point lined up the sheet and the film's middle by the potentials at their atoms. The insulator's edges are medians over 6 cells of the glass alone, which PET-MAD quenched and r²SCAN relaxed. They are from PBE0 with 1/ε∞ of exact exchange, in one snapshot of PET-MAD's zero-point and 300 K vibrations. The sheet is cut from the 2H crystal, as r²SCAN+rVV10 relaxes that. Its edges are the free sheet's in HSE06, each moved as spin–orbit coupling moves r²SCAN's. The code is our DFT code, but for the crystal, the spin–orbit shifts and the glass's ε∞, which are VASP's.", "check_against_measurements": {"summary": "This method failed its check, against 20 barriers for holes by photoemission on MoS₂ and WS₂ of one or more layers. A change of insulator was 1.31 eV off (root mean square), where 0.5 was allowed and predicting no change gives 1.28. The values were 1.0 eV off, and the worst, one each of TiO₂ and ZnO, 2.5 eV. Three changes of channel on silica were 0.95 eV off, against 0.57. Six conduction edges by internal photoemission were from 0.4 eV too low to 1.4 eV too high. These figures are from before hydrogen was tethered to the anions in the melt. The channel's gap, which the barrier for electrons subtracts, is unchecked, as are the density, the permittivity and the bonds.", "properties": {}}, "caveats": ["The barriers rest on the dipoles of the film's faces, which the potential and the assumed amount of hydrogen set, and the standard errors leave that out. The potential feels no long-range field, and nothing keeps a film unpolarised. So a stack's barriers are for the film's middle, between faces whose own can differ by 2 eV. An insulator that is grown on a sheet may meet it quite differently, and its screening of the sheet's gap isn't included.", "A stack has a gap if r²SCAN gives it over 0.3 eV at its one k-point. The others are averaged in, and the mean is unsound if they are the majority.", "By our own rule, a cell is partly crystallised if its cations' strongest Bragg peak is over half a perfect crystal's. Glassy ones have 0.15 to 0.4 of it, and some lie between.", "The hybrid's gaps of these glasses can miss those of real films by about 2 eV either way. Silica's is 9.9 eV against a measured 8.9 (Afanas'ev and Stesmans, 2000).", "The quick quench leaves defects in some films, such as molecules of water, or silicon with under four anions."], "against_photoemission": "This very pair wasn't compared. In the check's SiO₂ on monolayer MoS₂, the insulator's conduction edge over the channel's valence edge is 1.41 eV above one group's measured value. In the check's SiO₂ on multilayer MoS₂, the insulator's conduction edge over the channel's valence edge is 0.97 eV above one group's measured value. This design may miss by another amount.", "this_stack": {"electron_barrier_ev": 3.467, "hole_barrier_ev": 3.315, "r2scan_gap_at_one_k_point_ev": 2.143}, "mean_of_all_stacks": {"electron_barrier_ev": 2.899, "hole_barrier_ev": 3.879, "percent_with_a_gap": 100.0}, "partly_crystallised": false, "strongest_bragg_peak_of_the_cations": 0.246, "closest_pair_across_without_hydrogen": {"atoms": "S–O", "angstrom": 3.07}, "hydrogens_on_no_anion": 0, "oxygens_with_two_or_more_hydrogens": 0, "silicons_with_under_four_anions": 0, "quench_ps": 13.8, "structure_from_learned_potential": {"lattice_angstrom": [[11.0, 0.0, 0.0], [-5.5, 9.526, 0.0], [0.0, 0.0, 28.813]], "sites_fractional": [["Mo", 0.149, 0.6578, 0.0478], ["S", 0.8157, 0.3247, 0.9939], ["S", 0.8145, 0.3242, 0.1016], ["Mo", 0.3135, 0.9896, 0.047], ["S", 0.9828, 0.6579, 0.9941], ["S", 0.9821, 0.6579, 0.1017], ["Mo", 0.148, 0.1573, 0.0479], ["S", 0.8146, 0.8271, 0.995], ["S", 0.814, 0.8233, 0.1017], ["Mo", 0.3143, 0.4905, 0.0477], ["S", 0.9814, 0.1576, 0.9943], ["S", 0.9826, 0.1588, 0.1022], ["Mo", 0.4806, 0.8243, 0.0477], ["S", 0.1481, 0.4909, 0.9939], ["S", 0.1483, 0.4915, 0.1017], ["Mo", 0.4805, 0.3232, 0.0473], ["S", 0.1472, 0.9908, 0.9936], ["S", 0.1488, 0.9913, 0.1016], ["Mo", 0.6475, 0.6577, 0.0478], ["S", 0.3139, 0.3237, 0.9937], ["S", 0.315, 0.3239, 0.1016], ["Mo", 0.8147, 0.9921, 0.0487], ["S", 0.4813, 0.658, 0.9938], ["S", 0.481, 0.6581, 0.1016], ["Mo", 0.6477, 0.1573, 0.0475], ["S", 0.3144, 0.8234, 0.9934], ["S", 0.3148, 0.8251, 0.1015], ["Mo", 0.8156, 0.491, 0.0477], ["S", 0.4811, 0.157, 0.9932], ["S", 0.4792, 0.1557, 0.1006], ["Mo", 0.982, 0.8247, 0.048], ["S", 0.6485, 0.4912, 0.9939], ["S", 0.6477, 0.4903, 0.1014], ["Mo", 0.9821, 0.3244, 0.048], ["S", 0.6483, 0.9907, 0.994], ["S", 0.6464, 0.9912, 0.1019], ["O", 0.0523, 0.7426, 0.7798], ["Si", 0.7093, 0.0497, 0.7675], ["O", 0.9621, 0.8863, 0.7302], ["O", 0.1227, 0.5039, 0.5587], ["Mg", 0.4124, 0.8449, 0.3802], ["O", 0.067, 0.2428, 0.5175], ["Si", 0.9031, 0.1641, 0.649], ["Si", 0.8251, 0.1377, 0.3124], ["O", 0.0841, 0.1485, 0.2307], ["O", 0.1524, 0.5948, 0.8232], ["O", 0.5679, 0.7877, 0.4792], ["O", 0.599, 0.2935, 0.5142], ["O", 0.521, 0.8541, 0.6507], ["O", 0.9816, 0.2688, 0.3197], ["Si", 0.0435, 0.9663, 0.336], ["Si", 0.3241, 0.9762, 0.3079], ["Mg", 0.5123, 0.6409, 0.4337], ["O", 0.9302, 0.4674, 0.7701], ["Si", 0.5739, 0.7414, 0.6602], ["O", 0.7267, 0.8196, 0.6849], ["O", 0.1793, 0.381, 0.3805], ["O", 0.7529, 0.21, 0.7549], ["O", 0.3575, 0.4188, 0.59], ["O", 0.9585, 0.8612, 0.3782], ["Si", 0.7777, 0.3642, 0.748], ["Si", 0.5049, 0.1749, 0.6313], ["Si", 0.3943, 0.559, 0.7452], ["O", 0.8724, 0.9199, 0.2005], ["O", 0.2379, 0.3405, 0.2943], ["O", 0.6334, 0.3293, 0.3753], ["Si", 0.1271, 0.28, 0.3372], ["O", 0.9538, 0.0572, 0.6677], ["Si", 0.3331, 0.9034, 0.569], ["O", 0.2306, 0.9275, 0.5333], ["O", 0.7858, 0.3893, 0.4495], ["O", 0.46, 0.8889, 0.5465], ["O", 0.7574, 0.5501, 0.6136], ["O", 0.254, 0.8375, 0.4089], ["O", 0.4364, 0.2712, 0.6415], ["O", 0.5612, 0.2249, 0.2008], ["Si", 0.1837, 0.7192, 0.4465], ["Si", 0.8177, 0.6614, 0.8554], ["O", 0.675, 0.0136, 0.8217], ["O", 0.3899, 0.7213, 0.8723], ["O", 0.5806, 0.6692, 0.6124], ["O", 0.3539, 0.2866, 0.5035], ["Si", 0.7634, 0.3447, 0.504], ["Si", 0.2979, 0.276, 0.6215], ["O", 0.9669, 0.7542, 0.5579], ["Si", 0.8783, 0.9388, 0.4822], ["O", 0.8796, 0.7996, 0.8209], ["Si", 0.46, 0.2139, 0.2432], ["O", 0.0397, 0.9662, 0.4982], ["O", 0.8155, 0.2363, 0.5171], ["O", 0.3163, 0.4958, 0.4572], ["O", 0.4821, 0.4862, 0.7656], ["O", 0.4014, 0.6695, 0.7837], ["O", 0.6479, 0.3719, 0.7722], ["Si", 0.4421, 0.766, 0.5107], ["O", 0.5773, 0.5205, 0.5357], ["O", 0.4473, 0.0762, 0.3441], ["O", 0.2313, 0.316, 0.6652], ["O", 0.8492, 0.4908, 0.5328], ["O", 0.8554, 0.0117, 0.4365], ["O", 0.8327, 0.0183, 0.7518], ["O", 0.1074, 0.128, 0.3513], ["O", 0.8245, 0.707, 0.9084], ["O", 0.6578, 0.5565, 0.8364], ["O", 0.3635, 0.048, 0.2569], ["O", 0.577, 0.4504, 0.4486], ["Si", 0.0718, 0.8388, 0.5139], ["Si", 0.5166, 0.3798, 0.5015], ["O", 0.1979, 0.548, 0.6504], ["O", 0.6909, 0.7753, 0.3929], ["O", 0.574, 0.9525, 0.7351], ["Si", 0.8234, 0.7517, 0.4076], ["O", 0.8263, 0.7771, 0.4642], ["Si", 0.3204, 0.7105, 0.8219], ["Si", 0.7859, 0.4345, 0.6402], ["Si", 0.6971, 0.4383, 0.4177], ["O", 0.8363, 0.0019, 0.5262], ["Si", 0.8818, 0.5952, 0.5745], ["O", 0.9512, 0.9351, 0.289], ["O", 0.4678, 0.6263, 0.6964], ["Mg", 0.22, 0.4424, 0.5174], ["O", 0.058, 0.7307, 0.4743], ["O", 0.3625, 0.2784, 0.2284], ["O", 0.7422, 0.0984, 0.6653], ["O", 0.7122, 0.1891, 0.3172], ["Si", 0.1428, 0.5885, 0.6038], ["O", 0.2281, 0.4583, 0.7334], ["Si", 0.8664, 0.9462, 0.7079], ["O", 0.1313, 0.8517, 0.8697], ["O", 0.1237, 0.5596, 0.4253], ["O", 0.7913, 0.5953, 0.3967], ["O", 0.9007, 0.574, 0.8471], ["Si", 0.9149, 0.769, 0.7692], ["Si", 0.6326, 0.5093, 0.7817], ["Si", 0.2036, 0.8937, 0.8222], ["O", 0.8042, 0.0182, 0.3488], ["O", 0.9118, 0.1866, 0.5943], ["Si", 0.0105, 0.5891, 0.8075], ["O", 0.2338, 0.4198, 0.2084], ["Si", 0.4891, 0.5621, 0.5713], ["O", 0.4175, 0.0536, 0.5945], ["O", 0.2938, 0.7275, 0.4865], ["Si", 0.1645, 0.4095, 0.6811], ["Si", 0.9321, 0.0192, 0.2458], ["Si", 0.2461, 0.5215, 0.4118], ["O", 0.5958, 0.9627, 0.4027], ["O", 0.5042, 0.0879, 0.677], ["O", 0.7922, 0.4204, 0.6946], ["O", 0.8245, 0.0739, 0.2611], ["O", 0.5537, 0.2926, 0.2889], ["O", 0.4052, 0.6271, 0.5439], ["O", 0.1699, 0.9384, 0.3222], ["O", 0.994, 0.3116, 0.6772], ["O", 0.2361, 0.0311, 0.7924], ["Si", 0.7276, 0.9464, 0.3976], ["Si", 0.9106, 0.1722, 0.538], ["Mg", 0.1821, 0.1493, 0.5286], ["O", 0.1936, 0.1419, 0.594], ["O", 0.7705, 0.6301, 0.7527], ["O", 0.2267, 0.7607, 0.5993], ["Si", 0.5916, 0.2237, 0.3326], ["O", 0.9612, 0.5386, 0.6161], ["O", 0.3413, 0.8353, 0.3106], ["Si", 0.5813, 0.9969, 0.6811], ["O", 0.3267, 0.858, 0.8086], ["O", 0.6737, 0.2838, 0.6185], ["O", 0.3797, 0.6514, 0.3864], ["Si", 0.2277, 0.2958, 0.2404], ["H", 0.2641, 0.7452, 0.3021], ["H", 0.1703, 0.3952, 0.1826], ["H", 0.6043, 0.3101, 0.183], ["H", 0.7746, 0.85, 0.2003], ["H", 0.4701, 0.7085, 0.8734], ["H", 0.1898, 0.0806, 0.803], ["H", 0.5866, 0.0019, 0.8323], ["H", 0.9217, 0.7726, 0.9163]]}, "structure_after_r2scan": {"lattice_angstrom": [[11.0, 0.0, 0.0], [-5.5, 9.526, 0.0], [0.0, 0.0, 28.813]], "sites_fractional": [["Mo", 0.0593, 0.6223, 0.0484], ["S", 0.7256, 0.2889, 0.9941], ["S", 0.7262, 0.2891, 0.1022], ["Mo", 0.2253, 0.9554, 0.0477], ["S", 0.8927, 0.622, 0.9945], ["S", 0.8924, 0.6224, 0.1026], ["Mo", 0.0581, 0.1216, 0.048], ["S", 0.7243, 0.7894, 0.9948], ["S", 0.7249, 0.7884, 0.1028], ["Mo", 0.2255, 0.4557, 0.048], ["S", 0.8912, 0.1214, 0.9941], ["S", 0.8929, 0.1228, 0.1027], ["Mo", 0.3922, 0.7892, 0.0482], ["S", 0.0589, 0.4557, 0.9939], ["S", 0.059, 0.4554, 0.1024], ["Mo", 0.3922, 0.2884, 0.0481], ["S", 0.0576, 0.9547, 0.9938], ["S", 0.0594, 0.9558, 0.1022], ["Mo", 0.5584, 0.6219, 0.0485], ["S", 0.2254, 0.2887, 0.9939], ["S", 0.225, 0.2882, 0.1021], ["Mo", 0.7251, 0.956, 0.0489], ["S", 0.3926, 0.6226, 0.994], ["S", 0.3918, 0.6224, 0.1024], ["Mo", 0.5584, 0.1223, 0.0483], ["S", 0.2256, 0.7884, 0.9938], ["S", 0.2257, 0.7897, 0.1024], ["Mo", 0.7257, 0.4557, 0.0483], ["S", 0.3924, 0.1223, 0.9937], ["S", 0.3908, 0.1213, 0.1022], ["Mo", 0.8918, 0.7887, 0.0485], ["S", 0.5591, 0.4558, 0.9941], ["S", 0.5585, 0.4546, 0.1026], ["Mo", 0.8926, 0.2889, 0.0482], ["S", 0.5591, 0.9558, 0.9942], ["S", 0.5581, 0.956, 0.1028], ["O", 0.0776, 0.7536, 0.7738], ["Si", 0.7555, 0.0642, 0.769], ["O", 0.9875, 0.8889, 0.7231], ["O", 0.1429, 0.5035, 0.5594], ["Mg", 0.4357, 0.8637, 0.3828], ["O", 0.0828, 0.2483, 0.5168], ["Si", 0.9205, 0.1684, 0.6479], ["Si", 0.8435, 0.1443, 0.3123], ["O", 0.0988, 0.1465, 0.2328], ["O", 0.191, 0.6255, 0.8226], ["O", 0.5821, 0.7938, 0.4804], ["O", 0.6122, 0.3005, 0.5146], ["O", 0.5347, 0.8555, 0.6566], ["O", 0.0008, 0.2762, 0.3165], ["Si", 0.0622, 0.9768, 0.3385], ["Si", 0.3416, 0.9849, 0.3099], ["Mg", 0.5288, 0.6542, 0.4325], ["O", 0.956, 0.4803, 0.7762], ["Si", 0.5948, 0.7469, 0.661], ["O", 0.7457, 0.8252, 0.6864], ["O", 0.196, 0.3981, 0.3772], ["O", 0.7909, 0.2224, 0.757], ["O", 0.4006, 0.4323, 0.5973], ["O", 0.9796, 0.8734, 0.3815], ["Si", 0.8093, 0.3743, 0.7512], ["Si", 0.5245, 0.1733, 0.6371], ["Si", 0.4185, 0.5593, 0.7439], ["O", 0.8865, 0.9152, 0.2031], ["O", 0.2582, 0.3453, 0.2935], ["O", 0.6544, 0.3439, 0.3735], ["Si", 0.1457, 0.2899, 0.3358], ["O", 0.9708, 0.0568, 0.6608], ["Si", 0.3507, 0.9036, 0.5731], ["O", 0.2494, 0.9303, 0.5375], ["O", 0.8005, 0.3958, 0.4498], ["O", 0.4761, 0.8884, 0.5496], ["O", 0.7768, 0.5514, 0.6168], ["O", 0.2823, 0.8565, 0.415], ["O", 0.4535, 0.2665, 0.6475], ["O", 0.5659, 0.2091, 0.1991], ["Si", 0.2043, 0.7301, 0.4494], ["Si", 0.8494, 0.6909, 0.8528], ["O", 0.7402, 0.0319, 0.8236], ["O", 0.45, 0.7984, 0.8599], ["O", 0.6099, 0.6917, 0.6106], ["O", 0.3726, 0.3132, 0.5062], ["Si", 0.7767, 0.3498, 0.5042], ["Si", 0.3252, 0.2813, 0.6241], ["O", 0.9835, 0.7563, 0.5606], ["Si", 0.8985, 0.947, 0.4847], ["O", 0.9082, 0.8185, 0.8144], ["Si", 0.4736, 0.2128, 0.242], ["O", 0.0589, 0.9721, 0.5016], ["O", 0.8291, 0.2408, 0.5162], ["O", 0.3334, 0.505, 0.4543], ["O", 0.5072, 0.4892, 0.7656], ["O", 0.4287, 0.6747, 0.7806], ["O", 0.6757, 0.3789, 0.7737], ["Si", 0.4568, 0.767, 0.5131], ["O", 0.606, 0.5349, 0.5362], ["O", 0.4679, 0.0885, 0.3448], ["O", 0.2465, 0.312, 0.6662], ["O", 0.8638, 0.4937, 0.5341], ["O", 0.878, 0.0217, 0.439], ["O", 0.8773, 0.0376, 0.7478], ["O", 0.125, 0.1394, 0.3528], ["O", 0.8409, 0.745, 0.9035], ["O", 0.6923, 0.5738, 0.8345], ["O", 0.375, 0.0498, 0.2582], ["O", 0.5935, 0.4568, 0.4485], ["Si", 0.0909, 0.8446, 0.5176], ["Si", 0.5367, 0.3937, 0.5021], ["O", 0.215, 0.5451, 0.6513], ["O", 0.7118, 0.7884, 0.3946], ["O", 0.6138, 0.9628, 0.7399], ["Si", 0.8426, 0.7626, 0.4097], ["O", 0.8439, 0.7854, 0.4664], ["Si", 0.357, 0.7416, 0.813], ["Si", 0.8077, 0.4362, 0.643], ["Si", 0.7148, 0.4475, 0.4175], ["O", 0.854, 0.0091, 0.5284], ["Si", 0.8981, 0.5964, 0.5767], ["O", 0.967, 0.9384, 0.292], ["O", 0.4899, 0.6194, 0.6941], ["Mg", 0.2397, 0.4481, 0.5147], ["O", 0.0768, 0.7387, 0.477], ["O", 0.3764, 0.2773, 0.2269], ["O", 0.7605, 0.0997, 0.6653], ["O", 0.7318, 0.1976, 0.317], ["Si", 0.16, 0.5863, 0.6049], ["O", 0.2508, 0.4586, 0.7339], ["Si", 0.8935, 0.9538, 0.7038], ["O", 0.1924, 0.9056, 0.8535], ["O", 0.1434, 0.575, 0.4245], ["O", 0.8102, 0.6064, 0.3981], ["O", 0.9456, 0.6153, 0.8497], ["Si", 0.9391, 0.7767, 0.7638], ["Si", 0.6605, 0.5174, 0.7811], ["Si", 0.2441, 0.9232, 0.8034], ["O", 0.8284, 0.0329, 0.3513], ["O", 0.9292, 0.2031, 0.5939], ["Si", 0.0449, 0.6145, 0.8087], ["O", 0.2441, 0.4182, 0.2086], ["Si", 0.516, 0.5724, 0.5727], ["O", 0.4367, 0.0501, 0.6006], ["O", 0.3057, 0.7252, 0.4903], ["Si", 0.1827, 0.4075, 0.6821], ["Si", 0.9462, 0.0179, 0.2475], ["Si", 0.2642, 0.5357, 0.4097], ["O", 0.6197, 0.9775, 0.4052], ["O", 0.5272, 0.0912, 0.6835], ["O", 0.8252, 0.4286, 0.6972], ["O", 0.8368, 0.0714, 0.2623], ["O", 0.5728, 0.2973, 0.2863], ["O", 0.4221, 0.6249, 0.5445], ["O", 0.1897, 0.9495, 0.326], ["O", 0.0122, 0.3098, 0.679], ["O", 0.2676, 0.0454, 0.7674], ["Si", 0.7509, 0.9604, 0.3998], ["Si", 0.9272, 0.1811, 0.5379], ["Mg", 0.2028, 0.1614, 0.5287], ["O", 0.2243, 0.1544, 0.593], ["O", 0.7942, 0.6352, 0.7498], ["O", 0.2427, 0.7586, 0.6016], ["Si", 0.6119, 0.2344, 0.3314], ["O", 0.9793, 0.5372, 0.6166], ["O", 0.3607, 0.8459, 0.3141], ["Si", 0.6049, 0.0005, 0.6862], ["O", 0.3557, 0.8734, 0.7884], ["O", 0.6916, 0.2849, 0.6228], ["O", 0.3992, 0.6681, 0.3858], ["Si", 0.2428, 0.2955, 0.2399], ["H", 0.289, 0.754, 0.3044], ["H", 0.2317, 0.4026, 0.1756], ["H", 0.6378, 0.2946, 0.1854], ["H", 0.788, 0.8485, 0.2015], ["H", 0.4776, 0.7388, 0.8757], ["H", 0.2307, 0.1048, 0.7763], ["H", 0.6498, 0.992, 0.8386], ["H", 0.9285, 0.82, 0.9155]]}, "definitions": "The barrier for holes is the channel's valence edge less the insulator's, and that for electrons is the insulator's conduction edge less the channel's. By our own rule, the glass's valence edge passes over one filled level for every 20 anions, which in oxides usually puts it 0.2 to 0.7 eV under the highest, and with nitrogen can put it further. Its conduction edge passes over up to as many empty levels that are spread over fewer than ten atoms.", "run_times": ["r²SCAN and HSE06 on the channel in our DFT code, 2 runs (3 to 12 atoms): 8 to 30 s each on 16 vCPUs (AMD EPYC, Intel Xeon).", "melt, quench and vibrations of the glass with PET-MAD, 6 runs (116 atoms): 1,085 to 1,237 s each on 4 vCPUs (Intel Xeon).", "r²SCAN relaxation of the glass in our DFT code, 6 runs (116 atoms): 180 to 485 s each on 16 vCPUs (AMD EPYC, Intel Xeon).", "levels of the glass in our DFT code, once with HSE06 and twice with dielectric-dependent PBE0, 6 runs (116 atoms): 208 to 313 s each on 16 vCPUs (AMD EPYC).", "melt and quench of the film with PET-MAD, 16 runs (140 atoms): 2,086 to 3,187 s each on 4 vCPUs (AMD EPYC).", "relaxation of the sheet on the film with PET-MAD and D3, 16 runs (176 atoms): 376 to 740 s each on 4 vCPUs (AMD EPYC).", "r²SCAN+rVV10 relaxation of the stack in our DFT code, 16 runs (176 atoms): 54 to 127 s each on 16 vCPUs (AMD EPYC, Intel Xeon)."]}